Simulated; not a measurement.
{"formula": "LuRuH4", "space_group": "Ama2", "property": "optical response and colour of a metal", "method": {"name": "r²SCAN", "program": "dft", "known_error": "In our tests on 21 metals, its reflectance near 633 nm missed the measured one by 4 percentage points in the median, but by 19 to 28 in copper, TiN and AuAl₂, and in an earlier test by 38 in VN."}, "notes": ["The spectrum is that of independent particles, without local fields or spin–orbit coupling. The free electrons' damping isn't calculated, but taken as 0.1 eV. The transitions between bands are smeared by 0.1 eV, and their lifetimes, which would smooth peaks and dips, are left out.", "A reflectance is a flat surface's at normal incidence, and the colour is that of its mirror reflection in daylight. They and ε are means over polarisations. The film is free-standing and has that mean ε, and the sunlight is AM1.5G. The sphere is far smaller than the wavelength, and a value for a range is a mean over photon energy. The dip is the lowest clear local minimum from 390 to 750 nm, and its place is only rough.", "The lowest plasmon is taken as the first energy at which ε₁ rises through zero with an ε₂ under 2, or under 5 if that zero is sharp. The strongest peak of energy loss can lie far higher."], "caution": "Some of these results are doubtful; see the notes after them.", "structure": {"cell": {"a": 4.603, "b": 11.391, "c": 3.883}, "sites": [["Lu", "4b", 0.25, 0.1334, 0], ["Ru", "4b", 0.25, 0.4068, -0.007], ["H", "4a", 0, 0, 0.6819], ["H", "4b", 0.25, 0.4027, 0.5392], ["H", "8c", 0.01, 0.1946, 0.4807]], "relaxed_in": "r²SCAN", "starting_structure": "a guess, made by putting other elements into another crystal's structure, and relaxing or resizing it with learned potentials"}, "values": {"unscreened_plasma_energy_of_free_electrons_eV": 3.77, "least_unscreened_plasma_energy_over_polarisations_eV": 1.13, "polarisation_of_plasmon_and_onset": "along c", "lowest_plasmon_eV": 2.14, "interband_onset_eV": null, "width_of_clear_window_above_plasmon_eV": 0.0, "reflectance_percent": {"450 nm": 29, "550 nm": 29, "633 nm": 41, "650 nm": 43}, "permittivity_at_633_nm": {"ε1": 10, "ε2": 4.1}, "dip_in_reflectance": {"wavelength_nm": 530, "reflectance_percent": 28}, "interband_ε2": {"0.5 eV": 0.78, "0.75 eV": 1.7, "1 eV": 3.0, "1.25 eV": 2.8, "1.5 eV": 2.2, "2 eV": 4.8, "3 eV": 8.3, "5 eV": 5.3}, "colour_CIELAB": {"L*": 63, "a*": 10, "b*": 2, "C*": 10}, "sunlight_absorbed_by_an_opaque_piece_percent": 59, "daylight_through_a_10_nm_film_percent": 51, "width_of_hyperbolic_range_eV": 1.51, "absorption_of_a_small_sphere_in_water_um2_per_um3": {"400 to 700 nm": 14, "700 to 1350 nm": 4.5}, "mean_interband_ε2_from_800_to_2500_nm": 2.2}, "ground_state": {"method": "r²SCAN", "program": "dft", "energy_above_hull_meV_per_atom": 0, "magnetic_order": "none"}, "notes_on_the_results": {"notes": ["The free electrons' plasma energy is 3.77 eV (1.2 along a, 1.1 along b and 6.3 along c). The plasmon is given for light polarised along c, where the crystal conducts best. With the transitions between bands, the lowest plasmon lies at 2.14 eV, where that polarisation's ε₁ rises through zero and ε₂, with the free electrons' part, is 2.3. With such a loss a zero counts only if its width is under a fifth of its energy, and this one's width is 0.42 eV. By axis, the lowest plasmons are: none under 8 eV (a zero at 0.40 eV is too damped) along a, none under 8 eV (a zero at 0.36 eV is too damped) along b and 2.14 eV along c.", "Up to 8 eV, the mean ε₂ of the transitions between bands has local peaks of 3.1 at 1.1 eV, 8.6 at 3.8 eV and 8.5 at 5.7 eV. For light polarised along c, the ε₂ of the transitions between bands is already over 1 at 0.3 eV, the lowest energy that is looked at, so no onset is given. It is over 1 at the plasmon, so no clear window, in which it would stay under 1, opens there.", "At 633 nm, by axis, ε is 18 + 5.7i along a, 15 + 4.3i along b and −2.1 + 2.4i along c. Depending on the polarisation, it reflects 39% along a, 35% along b and 48% along c, a contrast of 13 points.", "Between 0.5 and 5 eV, a small sphere of it in water absorbs with its most prominent peak at 1.88 eV, where its cross-section for each volume is 28 μm² per μm³ and ε is −3.3 + 2.5i for the polarisation that absorbs most. The sphere's plasmon needs ε₁ near −3.5 and a small ε₂.", "From 0.42 eV to 1.93 eV the crystal is hyperbolic: ε₁ is negative for one polarisation and positive for another, and in both larger in size than ε₂. The loss matters least at 0.65 eV, where ε is 8.0 + 1.0i along a, 9.4 + 1.2i along b and −81 + 15i along c. Its lower end is set by the positive ε₁, and just beyond it ε is 2.6 + 2.7i along b. Its upper end is set by the negative ε₁, and just beyond it ε is −2.4 + 2.4i along c.", "Its free electrons move almost only along one direction. Such a metal often opens a gap by a Peierls distortion, which needs a larger cell or less symmetry than the relaxation allows."]}, "run_times": {"this_property": ["r²SCAN single point with independent-particle optics (12 atoms, 576 k-points, 103 bands, k·p interpolation between the k-points): 2.5 min on 4 vCPUs (Intel Xeon)."]}}